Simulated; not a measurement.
{"formula": "Y4PtIn", "space_group": "F-43m", "property": "plasma frequency and Fermi velocity", "method": {"name": "r²SCAN", "program": "The DFT code and BoltzTraP2 26.3.1", "known_error": "In our tests on 28 metals, its plasma frequencies missed the measured ones by 13% in the median and were mostly too high, most of all in the magnets Fe and FeSn, at 1.7 and 2.6 times the measured."}, "notes": ["BoltzTraP2 interpolated the bands from 220 irreducible k-points. The sums over the Fermi surface are at 300 K, without spin–orbit coupling. The plasma frequency is Drude's, unscreened. All electrons are taken to have one mean free path λ, which isn't calculated. Correlations that make electrons heavier are left out."], "structure": {"cell": {"a": 13.769}, "sites": [["Y", "16e", 0.1011, 0.1011, 0.1011], ["Y", "24f", 0.3113, 0, 0], ["Y", "24g", 0.5595, 0.25, 0.25], ["Pt", "16e", 0.8927, 0.8927, 0.8927], ["In", "16e", 0.3335, 0.3335, 0.3335]], "relaxed_in": "r²SCAN", "starting_structure": "a calculated one from the Alexandria database"}, "values": {"plasma_frequency_eV": 1.46, "rms_fermi_velocity_1e5_m_per_s": 1.57, "resistivity_times_mean_free_path_1e-16_ohm_m2": 39.6}, "ground_state": {"method": "r²SCAN", "program": "dft", "energy_above_hull_meV_per_atom": 1, "magnetic_order": "none"}, "notes_on_the_results": {"notes": ["On their own k-mesh, these sums have 0.90 states per eV and atom at the Fermi level."]}, "run_times": {"this_property": ["r²SCAN single point with band energies, 4 runs (24 atoms, 4×4×4 k-mesh): from 34 s (bands at 10 k-points) to 5.1 min (bands at 104 k-points) on 4 vCPUs (Intel Xeon), summing to 8.4 min.", "r²SCAN single point with band energies, 3 runs (24 atoms, 4×4×4 k-mesh): from 90 s (bands at 220 k-points) to 2.6 min (bands at 320 k-points) on 16 vCPUs, summing to 6.2 min.", "r²SCAN single point with band energies, 2 runs (24 atoms, 4×4×4 k-mesh, bands at 320 k-points): 9 s each on one H100 GPU.", "BoltzTraP2, band interpolation and Boltzmann transport, 5 runs (24 atoms): from 3 s (12 bands, 10 irreducible k-points) to 6 s (13 bands, 220 irreducible k-points) on 4 vCPUs (Intel Xeon), summing to 19 s.", "Together these used 2.2 vCPU-hours and 19 s of an H100."]}}